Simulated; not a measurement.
{"fragment": "Ti(cyclo[CCHCHCHCH])(CH3)2Cp", "formula": "TiC12H15", "abbreviations": {"Cp": "cyclopentadienyl, C5H5"}, "face": "TiSi(210)", "about": "Part of a network of reactions for the thermal atomic layer deposition of TiSi on itself. The slab was cut from the crystal at rev-vdW-DF2's lattice (a = 6.520, b = 3.632, c = 4.994 Å), and is 8.2 Å thick, with its lowest 56% of atoms held and Si outermost. In rev-vdW-DF2 it had the lowest surface energy of 38 endings of 9 low-index faces that aren't polar, each in its smallest cell, at chemical potentials midway between those of the film's equilibria with its two neighbouring solids. In rev-vdW-DF2's tests of this slab with Cl, CO and an adatom, a finer k-mesh than the energies' moved an energy of adsorption by up to 0.005 eV (0.3%), a wider cell (where the site was the same) by 0.006 eV (0.4%), and more held layers by 0.03 eV (1.6%), where the percentages are of those energies' mean size.", "method": "Plane-wave PAW DFT. rev-vdW-DF2 made the structures and vibrations, from starts that learned potentials proposed, and r²SCAN+rVV10, optB88-vdW and RPBE are single points on those structures. optB88-vdW is close kin to rev-vdW-DF2, so their agreement shows little, and RPBE has no dispersion, so it binds large fragments too weakly. A star marks what is adsorbed. Each fragment is alone in its cell on a clean face, where a film that grows is crowded and rough. Energies are electronic, with no zero-point energy unless they say so. The slab is Ti64Si64, with its lowest 72 atoms held, in a cell of 1.95 nm² by 27.5 Å, with a dipole correction. Its k-mesh is 2×2 shifted for structures and 2×2 shifted for energies, which are extrapolated from a Gaussian smearing of 0.2 eV. Each energy had a search for lower electronic states. rev-vdW-DF2's also tested for a magnet, and the other methods have spin only where it found one. Free molecules and solids were relaxed in rev-vdW-DF2 too, in cells and meshes of their own, and each method has one cutoff for them and the slab. Atoms count as bonded within 1.22 times the sum of their covalent radii plus 0.1 Å, and hollows of different stacking aren't told apart. Wavenumbers are with the slab held still, so by the reduced mass the stretch of a bond to one of its atoms is too low, by up to about half where that atom is much the lighter.", "search": "The learned potential PET-MAD relaxed 112 starts, which were made by docking it at random sites. It then tried 96 changes to the lowest. Another learned potential relaxed 144 more starts. DFT relaxed 4 of the proposed structures.", "known_errors": ["Against 9 binding energies of H, O and small molecules on Ru, Rh and Ir, derived from measurements, the mean absolute error was 0.33 eV (29% of the mean size) in rev-vdW-DF2, 0.49 (43%) in r²SCAN+rVV10, 0.33 (29%) in optB88-vdW and 0.29 (25%) in RPBE. In rev-vdW-DF2, all of them were too strong. RPBE's error is mostly that of NH₃ and two alkanes, which it binds too weakly or not at all. In rev-vdW-DF2, 7 differences between them of over 0.2 eV (0.61 on average) were 25% off, and 100% had the right sign. So rev-vdW-DF2 missed our pass mark (0.2 eV and 25%, with differences under 50% off and 85% right in sign). Trends between faces are barely tested. No measured case had a halogen, a precursor or a large ligand, or was on Mo or a compound.", "In all 26 whole reactions that were checked against tabulated enthalpies (of metal halides, carbonyls and RuO₄), all four methods put the way from the gaseous precursor to the film too far uphill, by a mean 1.6 to 1.9 eV a molecule (47% to 57% of the mean size). Their spread doesn't show this error, and how it's shared among the steps is unknown.", "A random 75 early fragments were searched again, about three times as hard and from another seed. In rev-vdW-DF2 that found a state over 0.1 eV lower (3% of a mean formation energy) in 6 of them, by at most 0.8 eV. The larger ones among them had had about 50 to 65 starts on PET-MAD, where later ones have 112."], "first_starts_that_became_something_else_on_PET-MAD": {"Ti(cyclo[CCHCHCHCH])(CH3)(Cp)* + CH3*": 24, "Ti([CH]1[CH][CH][C]([CH]2[CH][CH][CH][CH]2)[CH]1)(CH3)2*": 11, "Ti(MeCp)(CH3)(Cp)*": 4, "Ti([CH]1[CH][CH][C]([CH]2[CH][CH][CH][CH]2)[CH]1)(CH3)* + CH3*": 2, "others": 6}, "formation_energy_eV": {"reaction": "Ti(solid) + 12 CH4(g) → Ti(cyclo[CCHCHCHCH])(CH3)2(Cp)* + 16.5 H2(g)", "rev-vdW-DF2": 10.08, "r²SCAN+rVV10": 11.4, "optB88-vdW": 9.95, "RPBE": 13.98, "range": "4.03 eV, 35% of their mean size (1.45 eV without RPBE)", "signs": "agree"}, "in_rev-vdW-DF2": {"bonded": "Ti to 1 Si and 1 Ti; C to 1 Ti (×5); H to 1 Ti (×2); C to 1 Si and 1 Ti", "bonds_to_the_slab_Å": {"Ti1–Si(s)": [2.68], "Ti1–Ti(s)": [3.26], "C2–Ti(s)": [2.28], "H4–Ti(s)": [2.08], "H5–Ti(s)": [2.09], "C20–Si(s)": [1.99], "C20–Ti(s)": [2.28], "C21–Ti(s)": [2.29], "C23–Ti(s)": [2.43], "C25–Ti(s)": [2.46], "C27–Ti(s)": [2.34]}, "own_bonds_Å": {"Ti1–C2": 2.14, "Ti1–C6": 2.13, "Ti1–C10": 2.39, "Ti1–C12": 2.37, "C10–C12": 1.42, "Ti1–C14": 2.37, "C12–C14": 1.42, "Ti1–C16": 2.38, "C14–C16": 1.42, "Ti1–C18": 2.39, "C10–C18": 1.42, "C16–C18": 1.42, "Ti1–C20": 2.24, "C20–C21": 1.46, "C21–C23": 1.42, "C23–C25": 1.42, "C20–C27": 1.45, "C25–C27": 1.41}, "bader_charge_e": -1.01, "bader_charges_e": {"Ti1": 1.69, "C2": -0.56, "C6": -0.4, "C10": -0.15, "C12": -0.13, "C14": -0.12, "C16": -0.13, "C18": -0.14, "C20": -0.85, "C21": -0.23, "C23": -0.12, "C25": -0.1, "C27": -0.14}, "work_function_eV": {"clean": 4.58, "with_it": 4.04}, "d_band_centre_of_the_bonded_atoms_when_clean_eV": 0.99, "largest_move_of_a_slab_atom_Å": 0.34, "wavenumbers_cm-1": "49 68 72 87 101 110 136 168 191 205 221 238 257 275 288 293 325 331 357 377 426 457 481 500 523 557 567 580 593 602 611 783 784 800 803 810 812 822 832 833 880 883 893 898 971 1006 1009 1024 1047 1050 1056 1076 1094 1105 1131 1138 1246 1262 1315 1360 1368 1372 1387 1389 1395 1399 1428 1429 1431 2619 2685 2891 2916 2973 2998 3009 3106 3114 3122 3136 3137 3142 3143 3160", "poses_and_their_eV_above_it_on_the_structures_mesh": [["Ti to 1 Si and 1 Ti; C to 1 Ti (×5); H to 1 Ti (×2); C to 1 Si and 1 Ti", 0.0], ["Ti to 1 Si and 1 Ti; C to 1 Ti (×5); H to 1 Ti; C to 1 Si and 1 Ti", 0.08], ["Ti to 2 Si and 1 Ti; C to 1 Ti (×3); H to 1 Ti; C to 1 Si and 2 Ti", 0.78]], "structure_Å": "Ti1 0.00 0.00 2.59; C2 -1.37 -1.57 2.10; H3 -1.76 -2.00 3.03; H4 -0.84 -2.46 1.64; H5 -2.31 -1.38 1.50; C6 0.99 -1.44 3.79; H7 1.33 -2.23 3.09; H8 0.38 -1.92 4.57; H9 1.88 -1.00 4.28; C10 -1.75 1.59 2.93; H11 -2.50 1.73 2.16; C12 -1.81 0.64 3.99; H13 -2.63 -0.05 4.18; C14 -0.61 0.76 4.75; H15 -0.35 0.18 5.63; C16 0.18 1.78 4.16; H17 1.17 2.09 4.49; C18 -0.53 2.29 3.04; H19 -0.19 3.06 2.35; C20 1.89 0.68 1.61; C21 2.91 -0.37 1.57; H22 2.69 -1.45 1.49; C23 4.15 0.17 2.00; H24 5.08 -0.37 2.13; C25 3.94 1.55 2.28; H26 4.70 2.23 2.66; C27 2.60 1.88 2.02; H28 2.16 2.87 2.14; Ti(s) -1.03 -1.44 -0.15; Si(s) 0.71 0.38 0.03; Ti(s) 3.36 1.16 -0.08"}, "notes_on_the_results": {"doubts": ["It has a ring that lies on the slab, and holds its Ti by only one carbon, so it's well on the way to splitting."]}, "run_times": ["a search for a fragment's poses with the learned potential PET-MAD (156 atoms): 2,544 s on 16 vCPUs (Intel Xeon).", "relaxations with a learned potential, and not DFT (156 atoms): 45 s on one shared H100.", "rev-vdW-DF2 relaxation of a slab, 5 runs (128 to 156 atoms): 98 to 718 s each on 16 vCPUs (AMD EPYC, Intel Xeon).", "rev-vdW-DF2 single point on a slab, with a search for lower electronic states, 3 runs (128 to 156 atoms): 168 to 568 s each on 16 vCPUs (AMD EPYC, Intel Xeon).", "r²SCAN+rVV10 single point on a slab, with a search for lower electronic states, 2 runs (128 to 156 atoms): 363 to 596 s each on 16 vCPUs (Intel Xeon).", "optB88-vdW single point on a slab, with a search for lower electronic states, 2 runs (128 to 156 atoms): 71 to 154 s each on 16 vCPUs (AMD EPYC, Intel Xeon).", "RPBE single point on a slab, with a search for lower electronic states, 2 runs (128 to 156 atoms): 49 to 155 s each on 16 vCPUs (AMD EPYC, Intel Xeon).", "rev-vdW-DF2 force constants of an adsorbate by finite differences in the DFT code, 5 runs (156 atoms): 1,260 to 2,325 s each on 16 vCPUs (AMD EPYC, Intel Xeon)."]}